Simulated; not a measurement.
{"formula": "Y2IrPd", "space_group": "Fm-3m", "property": "Bader charges", "method": {"name": "r²SCAN, with Bader's analysis of the density", "program": "our DFT code", "known_error": "In our tests on over 100 crystals, our DFT code's and VASP's mean charges of an element differed by 0.01 e in the median, and by about 0.3 e at most, in perchlorates, where our DFT code's match a calculation with all the electrons."}, "notes": ["A Bader charge is not an oxidation state: in a salt it's usually smaller, and in an alloy it also counts how the atoms share the space.", "Our own script averages the atoms' charges, and gives any maximum of the density on a bond between two like atoms of a non-metal or metalloid to those atoms.", "Electrons between the atoms, as in an electride, count as an atom's unless the density has a maximum there.", "The values leave out spin–orbit coupling."], "values": {"mean_charges_e": {"Y": 1.67, "Ir": -2.07, "Pd": -1.26}, "mean_basin_volumes_Å3": {"Y": 14.5, "Ir": 29.3, "Pd": 23.8}}, "structure": {"cell": {"a": 6.902}, "sites": [["Y", "8c", 0.25, 0.25, 0.25], ["Ir", "4a", 0, 0, 0], ["Pd", "4b", 0.5, 0.5, 0.5]], "relaxed_in": "r²SCAN", "starting_structure": "a calculated one from the Materials Project"}, "ground_state": {"method": "r²SCAN", "program": "our DFT code", "energy_above_hull_meV_per_atom": 0, "magnetic_order": "none"}, "run_times": {"this_property": ["Our DFT code, r²SCAN single point with Bader charges (4 atoms, 14×14×14 k-mesh): 10 s on 4 vCPUs (AMD EPYC)."]}}